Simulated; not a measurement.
{"formula": "ZnMn2O4", "space_group": "Cm", "property": "effective masses", "method": {"name": "r²SCAN+U without spin–orbit coupling or phonons, as the bare bands' conductivity masses, averaged over each edge's carriers at 300 K", "program": "The DFT code and BoltzTraP2 26.3.1", "known_error": "We have no test on magnets, whose masses depend strongly on the functional and the U."}, "notes": ["A carrier's mass is the harmonic mean over directions.", "The distance to the next band is the least at one k-point, among the states within 0.1 eV of the edge.", "The moments are held in their order, which a real crystal may have lost at 300 K. Another order, even of nearly the same energy, can halve or double a heavy mass.", "Values are capped at 50 mₑ. A heavier mass is only rough, and the interpolation's noise can make it far too light.", "These masses can depend strongly on the U, and with the same U two codes differed by a quarter in one of our tests. Real carriers in such a crystal may hop as small polarons, which are left out.", "The remaining notes are on the crystal's structure and ground state.", "In our tests on oxides, the gap in r²SCAN with a U missed measured ones by 0.5 eV on average, and was about as often too wide as too narrow.", "r²SCAN+U can choose the wrong magnetic order, or give one to a crystal that really has none.", "With a U, an order of the d orbitals can distort a crystal far more than it really does."], "caution": "Some of these results are doubtful; see the notes after them.", "structure": {"cell": {"a": 10.178, "b": 6.029, "c": 6.046, "beta": 125.49}, "sites": [["Zn", "2a", 0, 0, 0], ["Zn", "2a", 0.374, 0, 0.6035], ["Mn", "2a", 0.3749, 0, 0.1032], ["Mn", "2a", 0.7505, 0, 0.205], ["Mn", "4b", 0.1247, 0.2508, 0.6008], ["O", "2a", 0.1275, 0, 0.4021], ["O", "2a", 0.1441, 0, 0.885], ["O", "2a", 0.6026, 0, 0.3195], ["O", "2a", 0.6191, 0, 0.7952], ["O", "4b", 0.3609, 0.2261, 0.8582], ["O", "4b", 0.3898, 0.2212, 0.348]], "relaxed_in": "r²SCAN+U (U = 1.7 eV on Mn)", "starting_structure": "a calculated one from the Alexandria database"}, "values": {"electron_mass_mₑ": 1.6, "electron_masses_by_direction_mₑ": {"along b": 0.99, "at 14° from the normal to the bc plane": 1.7, "at 14° from c": 3.3}, "electron_density_of_states_mass_mₑ": 2.5, "effective_density_of_conduction_states_at_300_K_per_cm3": 9.8e+19, "distance_to_the_next_conduction_band_of_its_spin_eV": 0.39, "hole_mass_mₑ": 2.5, "hole_masses_by_direction_mₑ": {"along b": 1.4, "at 18° from the normal to the ab plane": 2.0, "at 18° from a": "over 50"}, "hole_density_of_states_mass_mₑ": 3.6, "effective_density_of_valence_states_at_300_K_per_cm3": 1.7e+20, "distance_to_the_next_valence_band_of_its_spin_eV": 0.18}, "ground_state": {"method": "r²SCAN+U", "program": "dft", "energy_above_hull_meV_per_atom": 49, "magnetic_order": "antiferromagnetic"}, "notes_on_the_results": {"notes": ["Holes: 1.41 mₑ along b, 2.05 at 18° from the normal to the ab plane and 2300 at 18° from a, with a harmonic mean of 2.51. Their density-of-states mass, with all bands and valleys, is 3.56 mₑ. At the edge's own wavevector, the next band of its spin lies 0.26 eV lower. Among the states within 0.1 eV of the edge, that vertical distance falls to about 0.18 eV.", "The gap of these bands, 0.76 eV, is well under HSE06's, 2.00, but HSE06 can overstate the gaps of such compounds, so either may be the nearer.", "The magnetic cell is twice as large as the crystal's primitive cell. That folds the bands, so the next band can be the same one, brought from another wavevector.", "The remaining notes are on the crystal's structure and ground state.", "The crystal's relaxation began in space group R3m with 14 atoms in the primitive cell, and didn't keep that symmetry.", "The crystal lies 49 meV per atom above another structure of this formula, a measured one (COD 9012842) in space group I4_1/amd."]}, "run_times": {"this_property": ["r²SCAN+U single point with band energies, 5 runs (28 atoms, 120 k-points, spin-polarised): from 62 s (bands at 60 k-points) to 2.2 min (bands at 293 k-points) on 16 vCPUs, summing to 8.7 min.", "BoltzTraP2, band interpolation and Boltzmann transport (28 atoms, 10 bands, 572 irreducible k-points): 7 s on 4 vCPUs (AMD EPYC).", "Together these used 2.3 vCPU-hours."]}}